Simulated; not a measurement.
{"formula": "Sr2RhAu", "space_group": "P2_1/m", "property": "electric field gradients and quadrupole couplings", "method": {"name": "r²SCAN", "program": "dft", "known_error": "These runs use's own PAW data, which differ from the ground state's."}, "notes": ["The gradients are for atoms at rest. Vzz is the tensor's principal value of largest size. A coupling is the size of eQVzz/h, for the isotope's tabulated quadrupole moment Q (Stone, IAEA, INDC(NDS)-0833, 2021). A site's number counts its element's sites in the structure's order.", "Spin–orbit coupling is left out, which can move the gradients at and beside Au. In our tests it moved some heavy elements' by next to nothing, and Bi's in Bi₂Se₃ by over half."], "caution": "Some of these results are doubtful; see the notes after them.", "values": {"sites": {"Sr1": {"Vzz_1e21_V_per_m2": -2.76, "asymmetry": 0.42, "isotope": "87Sr", "quadrupole_coupling_size_MHz": 20.3, "highest_NQR_line_MHz": 3.34}, "Sr2": {"Vzz_1e21_V_per_m2": -2.5, "asymmetry": 0.8, "isotope": "87Sr", "quadrupole_coupling_size_MHz": 18.4, "highest_NQR_line_MHz": 2.9}, "Rh": {"Vzz_1e21_V_per_m2": 5.25, "asymmetry": 0.11}, "Au": {"Vzz_1e21_V_per_m2": 22.5, "asymmetry": 0.77, "Vzz_axis": "at 90° to its shortest bond (to Rh)", "isotope": "197Au", "quadrupole_coupling_size_MHz": 297, "highest_NQR_line_MHz": 162}}}, "structure": {"cell": {"a": 6.059, "b": 4.482, "c": 8.589, "beta": 109.96}, "sites": [["Sr", "2e", 0.201, 0.25, 0.4245], ["Sr", "2e", 0.7202, 0.25, 0.9346], ["Rh", "2e", 0.1539, 0.25, 0.7812], ["Au", "2e", 0.6401, 0.25, 0.2855]], "relaxed_in": "r²SCAN", "starting_structure": "a calculated one from the Alexandria database"}, "ground_state": {"method": "r²SCAN", "program": "dft", "energy_above_hull_meV_per_atom": 36, "magnetic_order": "none"}, "notes_on_the_results": {"notes": ["By Löwdin's projections in the DFT code, Au's d orbitals hold 9.67 electrons, and dxy + dx²−y² − (dxz + dyz)/2 − dz² is −0.02, with z along the axis of Vzz. These counts move charge from anions to cations, so they compare only between sites with like neighbours, and to about 0.03 electron. A positive imbalance makes Vzz more positive, but uneven p orbitals, which aren't counted, often outweigh it.", "The gradient at Au is less sure than the known error says. Those of linear gold(I) were 11 to 38% too small, and those of square-planar gold(III) up to 1.9 mm/s off, most of all where the measured one is near zero.", "At Sr1, Sr2 and Rh, a coarser mesh of k-points may change the gradient by up to a quarter, or by 0.04 × 10²¹ V/m² where it is small.", "Where the asymmetry is near 1, Vzz's sign and axis say little."]}, "run_times": {"this_property": ["r²SCAN single point with electric field gradients (8 atoms, 1,728 k-points): 42 s on 16 vCPUs (Intel Xeon).", "r²SCAN single point with electric field gradients on a coarser k-mesh as a check (8 atoms, 880 k-points): 2.5 min on 4 vCPUs (Intel Xeon).", "r²SCAN single point (8 atoms, 384 k-points): 11 s on 16 vCPUs (AMD EPYC).", "Together these used 24 vCPU-minutes."]}}